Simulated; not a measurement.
{"formula": "C20H20F6O4PS12", "space_group": "P-1", "property": "vacancy", "of": {"defect": "S vacancy", "charge": 0}, "method": {"name": "r²SCAN+rVV10 supercell, relaxed in a fixed cell", "program": "dft", "known_error": "In 25 pure metals the vacancy's energy was 0.3 eV from the measured one on average and up to 1.1 eV off; no alloy or metallic compound was checked, and of magnetic compounds only two oxides, whose O vacancies were 0.3 and 0.9 eV too high."}, "notes": ["An element's sites are numbered in the order in which the structure lists them."], "caution": "The crystal's structure or ground state is in some doubt; see the notes after the results.", "values": {"formation_energy_with_its_atom_put_in_its_element_eV": null, "element_as": null, "change_of_net_moment_muB": null}, "structure": {"cell": {"a": 5.662, "b": 8.867, "c": 15.851, "alpha": 101.98, "beta": 97.56, "gamma": 106.81}, "sites": [["C", "2i", 0.2915, 0.6058, 0.093], ["C", "2i", 0.3202, 0.4289, 0.1796], ["C", "2i", 0.3444, 0.9613, 0.2574], ["C", "2i", 0.3751, 0.369, 0.6416], ["C", "2i", 0.3702, 0.9733, 0.7257], ["C", "2i", 0.3938, 0.527, 0.3569], ["C", "2i", 0.3991, 0.5342, 0.8206], ["C", "2i", 0.4292, 0.3431, 0.903], ["C", "2i", 0.496, 0.162, 0.4158], ["C", "2i", 0.4956, 0.2539, 0.4964], ["H", "2i", 0.1919, 0.5007, 0.0369], ["H", "2i", 0.2209, 0.3244, 0.1229], ["H", "2i", 0.2174, 0.7045, 0.0877], ["H", "2i", 0.2568, 1.0273, 0.2194], ["H", "2i", 0.2852, 0.0572, 0.7028], ["H", "2i", 0.274, 0.8313, 0.225], ["H", "2i", 0.3289, 0.2356, 0.8483], ["H", "2i", 0.3489, 0.6452, 0.8261], ["H", "2i", 0.3037, 0.9475, 0.7845], ["H", "2i", 0.384, 0.3167, 0.964], ["P", "1a", 0, 0, 0], ["O", "2i", 0.2405, 0.5629, 0.1732], ["O", "2i", 0.3359, 0.4743, 0.892], ["S", "2i", 0.1854, 0.3856, 0.718], ["S", "2i", 0.2249, 0.3553, 0.2714], ["S", "2i", 0.2527, 0.9811, 0.3636], ["S", "2i", 0.246, 0.2016, 0.5499], ["S", "2i", 0.2521, 0.5748, 0.4453], ["S", "2i", 0.2632, 0.7819, 0.6405], ["F", "2i", 0.0271, 0.8274, 0.0099], ["F", "2i", 0.0714, 0.967, 0.9034], ["F", "2i", 0.2945, 0.0903, 0.0451]], "relaxed_in": "r²SCAN+rVV10", "starting_structure": "a measured one from the Crystallography Open Database"}, "ground_state": {"method": "r²SCAN+rVV10", "program": "dft", "energy_above_hull_meV_per_atom": 219, "magnetic_order": "none"}, "notes_on_the_results": {"notes": ["Its energy isn't settled. With the atom put back, the supercell doesn't return to the crystal's state, but stays 3.41 eV above it. In a supercell of 126 atoms that repeats every 9.0 Å, the calculation gave 0.04 eV for the vacancy on S1, against orthorhombic S₈ (space group Fddd). Relaxed again without the vacancy, the supercell stays 3.41 eV above the undistorted crystal, so the vacancy is set against the undistorted one, with only 0.05 eV taken off for that. A lone vacancy's energy in this crystal may be very different, so nothing here counts as a value. A learned potential (PET-OMat) gave DFT its first guess.", "The remaining notes are on the crystal's structure and ground state.", "Its volume ends 5% smaller than in the measured structure from which it began. The calculation leaves out thermal and zero-point expansion.", "The ground state's Fermi level lies about 0.6 eV above a gap of about 0.7 eV, with 3 electrons between them for every 63 atoms, and about 0.2 eV below a gap of about 1.8 eV, with 1 hole between them for every 63 atoms. A functional without exact exchange, or a high symmetry, can spread out a carrier that the real crystal traps."]}, "run_times": {"this_property": ["Choice of a supercell: 1 s on 16 vCPUs (Intel Xeon).", "The learned potential PET-OMat, relaxations of a supercell with a vacancy (125 atoms, 6 defect positions): 13 min on 16 vCPUs (AMD EPYC).", "r²SCAN+rVV10 relaxation in a fixed cell, 9 runs (12 k-points): from 1.7 min (125 atoms, 8 steps) to 4.0 min (125 atoms, 23 steps) on 16 vCPUs, summing to 26 min.", "r²SCAN+rVV10 single point, 9 runs: from 18 s (63 atoms, 24 k-points) to 11 min (125 atoms, 120 k-points) on 16 vCPUs (Intel Xeon), summing to 29 min.", "Together these used 18 vCPU-hours.", "Its runs, timed or not, include those on the perfect crystal, but not any shared ones behind its element's energy."]}}